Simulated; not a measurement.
{"material": "amorphous Zr₀.₇Al₀.₃O₁.₈₅ on monolayer WS₂", "family": "amorphous insulators on monolayer channels", "design": {"channel": "WS2", "host": "Zr", "guest": "Al", "share": 0.3, "nitrogen": 0}, "what": "one periodic stack of amorphous Zr₀.₇Al₀.₃O₁.₈₅ and monolayer WS₂, with two interfaces", "formula": "Al12W12Zr28H8O78S24", "method": "A stack is periodic, with one perfect trigonal prismatic sheet of 12 formula units between the two faces of a film of the insulator. The film was melted and quenched alone by the learned potential PET-MAD, with every mass set to 25 u, and four hydrogens on each face, which extra anions balance (two H₂O in an oxide). Restraints kept it within 21 Å, the anions apart, and each hydrogen on an anion near its face. That potential, with D3's dispersion, laid the sheet on the film and set the stack's height. Then r²SCAN+rVV10 relaxed its atoms for up to about eight steps at Γ, and r²SCAN at one other k-point lined up the sheet and the film's middle by the potentials at their atoms. The insulator's edges are medians over 6 cells of the glass alone, which PET-MAD quenched and r²SCAN relaxed. They are from PBE0 with 1/ε∞ of exact exchange, in one snapshot of PET-MAD's zero-point and 300 K vibrations. The sheet is cut from the 2H crystal, as r²SCAN+rVV10 relaxes that. Its edges are the free sheet's in HSE06, each moved as spin–orbit coupling moves r²SCAN's. The code is our DFT code, but for the crystal, the spin–orbit shifts and the glass's ε∞, which are VASP's.", "check_against_measurements": {"summary": "This method failed its check, against 20 barriers for holes by photoemission on MoS₂ and WS₂ of one or more layers. A change of insulator was 1.31 eV off (root mean square), where 0.5 was allowed and predicting no change gives 1.28. The values were 1.0 eV off, and the worst, one each of TiO₂ and ZnO, 2.5 eV. Three changes of channel on silica were 0.95 eV off, against 0.57. Six conduction edges by internal photoemission were from 0.4 eV too low to 1.4 eV too high. These figures are from before hydrogen was tethered to the anions in the melt. The channel's gap, which the barrier for electrons subtracts, is unchecked, as are the density, the permittivity and the bonds.", "properties": {}}, "caveats": ["The barriers rest on the dipoles of the film's faces, which the potential and the assumed amount of hydrogen set, and the standard errors leave that out. The potential feels no long-range field, and nothing keeps a film unpolarised. So a stack's barriers are for the film's middle, between faces whose own can differ by 2 eV. An insulator that is grown on a sheet may meet it quite differently, and its screening of the sheet's gap isn't included.", "A stack has a gap if r²SCAN gives it over 0.3 eV at its one k-point. The others are averaged in, and the mean is unsound if they are the majority.", "By our own rule, a cell is partly crystallised if its cations' strongest Bragg peak is over half a perfect crystal's. Glassy ones have 0.15 to 0.4 of it, and some lie between.", "The hybrid's gaps of these glasses can miss those of real films by about 2 eV either way. Silica's is 9.9 eV against a measured 8.9 (Afanas'ev and Stesmans, 2000).", "The quick quench leaves defects in some films, such as molecules of water, or silicon with under four anions."], "against_photoemission": "This very pair wasn't compared. In the check's ZrO₂ on monolayer WS₂, the barrier for holes is 0.57 eV below one group's measured value. This design may miss by another amount.", "this_stack": {"electron_barrier_ev": 2.204, "hole_barrier_ev": 1.735, "r2scan_gap_at_one_k_point_ev": 2.377}, "mean_of_all_stacks": {"electron_barrier_ev": 1.855, "hole_barrier_ev": 2.085, "percent_with_a_gap": 100.0}, "partly_crystallised": false, "strongest_bragg_peak_of_the_cations": 0.259, "closest_pair_across_without_hydrogen": {"atoms": "S–O", "angstrom": 2.9}, "hydrogens_on_no_anion": 0, "oxygens_with_two_or_more_hydrogens": 0, "quench_ps": 13.8, "structure_from_learned_potential": {"lattice_angstrom": [[10.97, 0.0, 0.0], [-5.485, 9.5, 0.0], [0.0, 0.0, 24.345]], "sites_fractional": [["W", 0.1606, 0.655, 0.0446], ["S", 0.8279, 0.3217, 0.9807], ["S", 0.8261, 0.323, 0.109], ["W", 0.3272, 0.9897, 0.0448], ["S", 0.9941, 0.6556, 0.9805], ["S", 0.9937, 0.6558, 0.1071], ["W", 0.1597, 0.1548, 0.0456], ["S", 0.8275, 0.8234, 0.9805], ["S", 0.8261, 0.8208, 0.1093], ["W", 0.3267, 0.4888, 0.0443], ["S", 0.9911, 0.1531, 0.9829], ["S", 0.9932, 0.1552, 0.11], ["W", 0.4947, 0.8226, 0.0439], ["S", 0.1579, 0.4873, 0.9818], ["S", 0.1611, 0.4897, 0.1092], ["W", 0.4935, 0.322, 0.0446], ["S", 0.1605, 0.9898, 0.9808], ["S", 0.1605, 0.9887, 0.1092], ["W", 0.6608, 0.6558, 0.0442], ["S", 0.3251, 0.3208, 0.9807], ["S", 0.3272, 0.3233, 0.1088], ["W", 0.825, 0.9872, 0.0457], ["S", 0.494, 0.6548, 0.9794], ["S", 0.4935, 0.6557, 0.1081], ["W", 0.6596, 0.1552, 0.0447], ["S", 0.3262, 0.822, 0.9807], ["S", 0.3277, 0.8223, 0.108], ["W", 0.8259, 0.4881, 0.0442], ["S", 0.4933, 0.1554, 0.9804], ["S", 0.4934, 0.1559, 0.109], ["W", 0.9933, 0.8232, 0.0446], ["S", 0.6601, 0.4885, 0.98], ["S", 0.6605, 0.4893, 0.1085], ["W", 0.9928, 0.3216, 0.0457], ["S", 0.6611, 0.9896, 0.9802], ["S", 0.6584, 0.9885, 0.1091], ["Zr", 0.5089, 0.6425, 0.8432], ["Zr", 0.4417, 0.3319, 0.7454], ["Zr", 0.1506, 0.041, 0.6839], ["O", 0.3841, 0.8992, 0.2382], ["Zr", 0.9564, 0.7356, 0.5864], ["O", 0.6869, 0.8802, 0.7326], ["O", 0.1702, 0.7799, 0.8316], ["Zr", 0.7222, 0.5537, 0.4785], ["Al", 0.9373, 0.9359, 0.4729], ["O", 0.9414, 0.9809, 0.6971], ["O", 0.2377, 0.2695, 0.7265], ["O", 0.4459, 0.8863, 0.4747], ["O", 0.4094, 0.1946, 0.8008], ["O", 0.8103, 0.5048, 0.4016], ["O", 0.2035, 0.148, 0.3719], ["O", 0.707, 0.4014, 0.7669], ["O", 0.6311, 0.2681, 0.5929], ["Al", 0.1303, 0.5028, 0.38], ["Zr", 0.5905, 0.7974, 0.4977], ["O", 0.5225, 0.8287, 0.5666], ["Zr", 0.3766, 0.9225, 0.3165], ["O", 0.0375, 0.5989, 0.5886], ["O", 0.195, 0.8329, 0.5359], ["O", 0.438, 0.0288, 0.5734], ["O", 0.6653, 0.2188, 0.3855], ["Zr", 0.733, 0.2346, 0.7623], ["O", 0.1009, 0.8484, 0.6487], ["O", 0.2751, 0.1442, 0.5254], ["O", 0.5435, 0.7092, 0.6517], ["O", 0.608, 0.7022, 0.3295], ["O", 0.3233, 0.7563, 0.6364], ["Zr", 0.5965, 0.5611, 0.6104], ["O", 0.6806, 0.4097, 0.2974], ["Al", 0.3634, 0.8499, 0.5459], ["Al", 0.5577, 0.0588, 0.4297], ["O", 0.4096, 0.1117, 0.3366], ["Zr", 0.7963, 0.8197, 0.3574], ["O", 0.0438, 0.6169, 0.7511], ["O", 0.2973, 0.5771, 0.8707], ["O", 0.9738, 0.3813, 0.4383], ["O", 0.622, 0.6425, 0.5235], ["Zr", 0.2549, 0.3041, 0.5656], ["O", 0.8891, 0.3548, 0.5431], ["O", 0.8438, 0.0799, 0.5919], ["Al", 0.7893, 0.3269, 0.4374], ["O", 0.8915, 0.0238, 0.3605], ["O", 0.9133, 0.2235, 0.7485], ["O", 0.4856, 0.4921, 0.7968], ["O", 0.7052, 0.7854, 0.842], ["O", 0.4102, 0.3716, 0.3238], ["Zr", 0.4923, 0.2102, 0.5277], ["O", 0.7354, 0.2626, 0.6798], ["Al", 0.0478, 0.7669, 0.7803], ["O", 0.4199, 0.1068, 0.4444], ["Al", 0.3946, 0.6653, 0.6011], ["Zr", 0.5358, 0.1132, 0.6503], ["Zr", 0.8781, 0.5594, 0.3018], ["Zr", 0.1262, 0.6525, 0.6724], ["O", 0.6081, 0.4879, 0.6872], ["O", 0.2879, 0.6463, 0.5398], ["Zr", 0.0197, 0.7064, 0.4113], ["O", 0.1089, 0.4182, 0.7948], ["O", 0.1153, 0.3511, 0.5319], ["O", 0.826, 0.2432, 0.8425], ["O", 0.0437, 0.3398, 0.3326], ["O", 0.7657, 0.5427, 0.57], ["Zr", 0.5665, 0.3287, 0.3621], ["O", 0.0223, 0.127, 0.4676], ["O", 0.4768, 0.3731, 0.5587], ["Al", 0.9882, 0.2426, 0.8256], ["O", 0.9936, 0.905, 0.5376], ["O", 0.8867, 0.582, 0.6671], ["O", 0.4435, 0.7376, 0.7924], ["Zr", 0.3512, 0.992, 0.7925], ["Zr", 0.2215, 0.6352, 0.798], ["O", 0.2285, 0.4145, 0.4021], ["Zr", 0.8894, 0.172, 0.52], ["O", 0.5005, 0.9232, 0.3769], ["O", 0.155, 0.1773, 0.625], ["Al", 0.3656, 0.7588, 0.4165], ["O", 0.4409, 0.9798, 0.8612], ["O", 0.788, 0.7618, 0.6186], ["O", 0.5452, 0.0609, 0.7499], ["O", 0.8679, 0.7162, 0.7666], ["O", 0.8343, 0.7685, 0.4344], ["Zr", 0.0859, 0.527, 0.5143], ["O", 0.3098, 0.6508, 0.3528], ["O", 0.1047, 0.3051, 0.8835], ["Zr", 0.1101, 0.3576, 0.7159], ["Zr", 0.4724, 0.8061, 0.7099], ["O", 0.2561, 0.5763, 0.7161], ["O", 0.5951, 0.9706, 0.6576], ["Al", 0.2681, 0.0403, 0.3964], ["O", 0.2152, 0.8639, 0.3691], ["O", 0.3001, 0.8243, 0.7354], ["O", 0.3801, 0.1414, 0.6862], ["O", 0.6632, 0.3501, 0.4804], ["O", 0.7135, 0.1454, 0.474], ["O", 0.1401, 0.9488, 0.7621], ["O", 0.0258, 0.4285, 0.6588], ["O", 0.1757, 0.6473, 0.4385], ["O", 0.4742, 0.6834, 0.4338], ["O", 0.7841, 0.9477, 0.4883], ["O", 0.5579, 0.4812, 0.414], ["Al", 0.7768, 0.5546, 0.7255], ["O", 0.0356, 0.5787, 0.3479], ["Zr", 0.4333, 0.546, 0.369], ["O", 0.3689, 0.493, 0.6061], ["Zr", 0.0691, 0.205, 0.3906], ["O", 0.9562, 0.068, 0.8209], ["Zr", 0.8431, 0.8985, 0.7804], ["Al", 0.1693, 0.9653, 0.5137], ["O", 0.1087, 0.9343, 0.4438], ["O", 0.9513, 0.5836, 0.2292], ["O", 0.9452, 0.6336, 0.4896], ["O", 0.923, 0.7487, 0.3321], ["Zr", 0.8374, 0.4064, 0.6159], ["Zr", 0.7632, 0.9227, 0.6488], ["H", 0.9564, 0.307, 0.3135], ["H", 0.9818, 0.6042, 0.1916], ["H", 0.3756, 0.8755, 0.1998], ["H", 0.3211, 0.2829, 0.3296], ["H", 0.2308, 0.475, 0.8792], ["H", 0.3856, 0.9127, 0.889], ["H", 0.1208, 0.2345, 0.8993], ["H", 0.799, 0.2503, 0.8794]]}, "structure_after_r2scan": {"lattice_angstrom": [[10.97, 0.0, 0.0], [-5.485, 9.5, 0.0], [0.0, 0.0, 24.345]], "sites_fractional": [["W", 0.1485, 0.6408, 0.0423], ["S", 0.8151, 0.3074, 0.9784], ["S", 0.8142, 0.3079, 0.1069], ["W", 0.3156, 0.9757, 0.042], ["S", 0.9819, 0.6415, 0.9776], ["S", 0.982, 0.642, 0.1056], ["W", 0.148, 0.1413, 0.0424], ["S", 0.8161, 0.8091, 0.9777], ["S", 0.8153, 0.8072, 0.1071], ["W", 0.3144, 0.4746, 0.0417], ["S", 0.9792, 0.1396, 0.9789], ["S", 0.9816, 0.1407, 0.1074], ["W", 0.4826, 0.8086, 0.0415], ["S", 0.1457, 0.4738, 0.9786], ["S", 0.1492, 0.4748, 0.1072], ["W", 0.482, 0.3082, 0.0424], ["S", 0.1487, 0.9754, 0.9774], ["S", 0.149, 0.9751, 0.1066], ["W", 0.6499, 0.6414, 0.0421], ["S", 0.3152, 0.3077, 0.9778], ["S", 0.315, 0.3088, 0.1065], ["W", 0.8142, 0.9737, 0.043], ["S", 0.4842, 0.6414, 0.9771], ["S", 0.4821, 0.6414, 0.1058], ["W", 0.6475, 0.1407, 0.0424], ["S", 0.3143, 0.8074, 0.9778], ["S", 0.3161, 0.8086, 0.106], ["W", 0.8146, 0.4746, 0.0421], ["S", 0.4823, 0.1424, 0.9776], ["S", 0.4814, 0.1415, 0.107], ["W", 0.9822, 0.8091, 0.042], ["S", 0.6486, 0.4743, 0.9774], ["S", 0.6488, 0.4748, 0.1068], ["W", 0.9817, 0.3075, 0.043], ["S", 0.6495, 0.9755, 0.9775], ["S", 0.647, 0.9738, 0.1069], ["Zr", 0.5117, 0.647, 0.8434], ["Zr", 0.4412, 0.3355, 0.7453], ["Zr", 0.1518, 0.0457, 0.6839], ["O", 0.3942, 0.8838, 0.2414], ["Zr", 0.9591, 0.7401, 0.5859], ["O", 0.688, 0.8805, 0.7326], ["O", 0.1728, 0.7856, 0.8318], ["Zr", 0.725, 0.5576, 0.4798], ["Al", 0.9411, 0.9425, 0.4731], ["O", 0.9433, 0.9853, 0.6965], ["O", 0.2377, 0.2728, 0.7261], ["O", 0.4469, 0.8893, 0.4772], ["O", 0.4087, 0.2024, 0.8025], ["O", 0.8218, 0.5159, 0.4046], ["O", 0.2207, 0.1638, 0.3788], ["O", 0.7147, 0.4097, 0.7677], ["O", 0.6306, 0.2755, 0.5961], ["Al", 0.1355, 0.5112, 0.3793], ["Zr", 0.5948, 0.8036, 0.4981], ["O", 0.529, 0.8313, 0.5679], ["Zr", 0.3723, 0.8975, 0.3198], ["O", 0.0403, 0.6038, 0.5894], ["O", 0.199, 0.8387, 0.5372], ["O", 0.4447, 0.0333, 0.5756], ["O", 0.6668, 0.2238, 0.3863], ["Zr", 0.7415, 0.2445, 0.7632], ["O", 0.1033, 0.8528, 0.6488], ["O", 0.2819, 0.1469, 0.5256], ["O", 0.5435, 0.7091, 0.6521], ["O", 0.6147, 0.7092, 0.3323], ["O", 0.3261, 0.7612, 0.6347], ["Zr", 0.5997, 0.5636, 0.6104], ["O", 0.6729, 0.405, 0.3024], ["Al", 0.3662, 0.8535, 0.5497], ["Al", 0.5611, 0.0632, 0.4307], ["O", 0.4024, 0.097, 0.3362], ["Zr", 0.8048, 0.8295, 0.3583], ["O", 0.0507, 0.6257, 0.7508], ["O", 0.3005, 0.5822, 0.8713], ["O", 0.9741, 0.3772, 0.4391], ["O", 0.6266, 0.649, 0.5234], ["Zr", 0.2593, 0.3074, 0.5636], ["O", 0.8912, 0.3591, 0.5447], ["O", 0.8459, 0.0835, 0.5919], ["Al", 0.792, 0.332, 0.4374], ["O", 0.9098, 0.0337, 0.3645], ["O", 0.9211, 0.2289, 0.7488], ["O", 0.4875, 0.4979, 0.7961], ["O", 0.7083, 0.7895, 0.8421], ["O", 0.4092, 0.3801, 0.32], ["Zr", 0.4985, 0.2137, 0.5288], ["O", 0.7418, 0.2671, 0.6806], ["Al", 0.0512, 0.7731, 0.7804], ["O", 0.4249, 0.112, 0.4441], ["Al", 0.3974, 0.6665, 0.6012], ["Zr", 0.5392, 0.1177, 0.6529], ["Zr", 0.8702, 0.556, 0.3067], ["Zr", 0.1301, 0.6611, 0.672], ["O", 0.61, 0.4923, 0.6879], ["O", 0.2915, 0.6496, 0.5405], ["Zr", 0.0225, 0.7102, 0.4138], ["O", 0.1135, 0.4271, 0.7951], ["O", 0.1175, 0.3565, 0.5332], ["O", 0.8352, 0.252, 0.843], ["O", 0.0566, 0.3481, 0.3329], ["O", 0.768, 0.5463, 0.5705], ["Zr", 0.5451, 0.309, 0.3616], ["O", 0.0307, 0.1348, 0.4708], ["O", 0.482, 0.3788, 0.5564], ["Al", 0.9948, 0.2479, 0.8249], ["O", 0.9967, 0.9108, 0.538], ["O", 0.8885, 0.5872, 0.6677], ["O", 0.4476, 0.7439, 0.793], ["Zr", 0.3548, 0.0015, 0.7919], ["Zr", 0.2263, 0.6436, 0.7987], ["O", 0.2381, 0.4298, 0.4024], ["Zr", 0.891, 0.1766, 0.5203], ["O", 0.5086, 0.9273, 0.3797], ["O", 0.1632, 0.1806, 0.6234], ["Al", 0.3663, 0.7617, 0.4205], ["O", 0.4381, 0.9819, 0.8615], ["O", 0.7897, 0.7652, 0.6185], ["O", 0.5521, 0.0765, 0.7517], ["O", 0.8716, 0.7222, 0.7666], ["O", 0.8353, 0.7738, 0.4351], ["Zr", 0.0889, 0.5298, 0.5163], ["O", 0.3147, 0.6713, 0.3526], ["O", 0.1157, 0.3059, 0.882], ["Zr", 0.1153, 0.3672, 0.716], ["Zr", 0.4738, 0.8042, 0.7102], ["O", 0.2627, 0.5855, 0.7162], ["O", 0.5971, 0.9739, 0.6594], ["Al", 0.2709, 0.0395, 0.3969], ["O", 0.2186, 0.8603, 0.3749], ["O", 0.3081, 0.8342, 0.7349], ["O", 0.3823, 0.1454, 0.6886], ["O", 0.6696, 0.3561, 0.4817], ["O", 0.7123, 0.1495, 0.4762], ["O", 0.145, 0.9543, 0.7621], ["O", 0.0295, 0.4364, 0.6599], ["O", 0.1754, 0.6455, 0.4402], ["O", 0.4737, 0.6844, 0.4357], ["O", 0.7882, 0.9557, 0.4871], ["O", 0.555, 0.475, 0.4132], ["Al", 0.7788, 0.5608, 0.7258], ["O", 0.0364, 0.5813, 0.3482], ["Zr", 0.4433, 0.5508, 0.3706], ["O", 0.3728, 0.4947, 0.6054], ["Zr", 0.0813, 0.2178, 0.3944], ["O", 0.9602, 0.072, 0.8212], ["Zr", 0.8455, 0.9031, 0.7805], ["Al", 0.1719, 0.9691, 0.5143], ["O", 0.1092, 0.9375, 0.4443], ["O", 0.935, 0.5758, 0.2323], ["O", 0.9481, 0.6422, 0.4925], ["O", 0.9255, 0.7516, 0.3341], ["Zr", 0.8392, 0.4115, 0.617], ["Zr", 0.7636, 0.9255, 0.6485], ["H", 0.9717, 0.3157, 0.312], ["H", 0.9694, 0.593, 0.1952], ["H", 0.3766, 0.8619, 0.2031], ["H", 0.3185, 0.2941, 0.3237], ["H", 0.2364, 0.4788, 0.8779], ["H", 0.375, 0.9097, 0.8866], ["H", 0.1403, 0.2354, 0.8904], ["H", 0.8101, 0.2635, 0.8797]]}, "definitions": "The barrier for holes is the channel's valence edge less the insulator's, and that for electrons is the insulator's conduction edge less the channel's. By our own rule, the glass's valence edge passes over one filled level for every 20 anions, which in oxides usually puts it 0.2 to 0.7 eV under the highest, and with nitrogen can put it further. Its conduction edge passes over up to as many empty levels that are spread over fewer than ten atoms.", "run_times": ["r²SCAN and HSE06 on the channel in our DFT code, 2 runs (3 to 12 atoms): 22 to 28 s each on 16 vCPUs (AMD EPYC, Intel Xeon).", "melt, quench and vibrations of the glass with PET-MAD, 6 runs (114 atoms): 1,701 to 1,749 s each on 4 vCPUs (AMD EPYC).", "r²SCAN relaxation of the glass in our DFT code, 6 runs (114 atoms): 88 to 669 s each on 16 vCPUs (AMD EPYC).", "levels of the glass in our DFT code, once with HSE06 and twice with dielectric-dependent PBE0, 6 runs (114 atoms): 209 to 320 s each on 16 vCPUs (AMD EPYC).", "melt and quench of the film with PET-MAD, 16 runs (126 atoms): 695 to 2,047 s each on 4 vCPUs (AMD EPYC, Intel Xeon).", "relaxation of the sheet on the film with PET-MAD and D3, 16 runs (162 atoms): 401 to 667 s each on 4 vCPUs (AMD EPYC).", "r²SCAN+rVV10 relaxation of the stack in our DFT code, 16 runs (162 atoms): 51 to 120 s each on 16 vCPUs (AMD EPYC, Intel Xeon)."]}